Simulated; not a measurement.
{"series": "Ru(Me-amd)* + H* → Ru* + HMe-amd* (HMe-amd is N,N'-dimethylacetamidine, C4H10N2) (Me-amd is N,N'-dimethylacetamidinate, C4H9N2), on the clean faces of conductors", "what_changes": "the face", "about": "These values are gathered from the members' own records, and the series may have further members that aren't given here. A pair of members is compared in the methods that have both. The methods disagree on it if two put it in opposite orders, each by more than any stated margin, and it's otherwise too close to tell if one is within that margin. Signs are counted likewise. A percentage is null where the mean size is within the margin. Agreement between methods doesn't show that they're right.", "quantities": [{"quantity": "the reaction's energy, in eV", "methods_and_checks": ["Plane-wave PAW DFT. rev-vdW-DF2 made the structures and vibrations, from starts that learned potentials proposed, and r²SCAN+rVV10, optB88-vdW and RPBE are single points on those structures. optB88-vdW is close kin to rev-vdW-DF2, so their agreement shows little, and RPBE has no dispersion, so it binds large fragments too weakly. A star marks what is adsorbed. Each fragment is alone in its cell on a clean face, where a film that grows is crowded and rough. Energies are electronic, with no zero-point energy unless they say so. Against 9 binding energies of H, O and small molecules on Ru, Rh and Ir, derived from measurements, the mean absolute error was 0.33 eV (29% of the mean size) in rev-vdW-DF2, 0.49 (43%) in r²SCAN+rVV10, 0.33 (29%) in optB88-vdW and 0.29 (25%) in RPBE. In rev-vdW-DF2, all of them were too strong. RPBE's error is mostly that of NH₃ and two alkanes, which it binds too weakly or not at all. In rev-vdW-DF2, 7 differences between them of over 0.2 eV (0.61 on average) were 25% off, and 100% had the right sign. So rev-vdW-DF2 missed our pass mark (0.2 eV and 25%, with differences under 50% off and 85% right in sign). Trends between faces are barely tested. No measured case had a halogen, a precursor or a large ligand, or was on Mo or a compound. In all 26 whole reactions that were checked against tabulated enthalpies (of metal halides, carbonyls and RuO₄), all four methods put the way from the gaseous precursor to the film too far uphill, by a mean 1.6 to 1.9 eV a molecule (47% to 57% of the mean size). Their spread doesn't show this error, and how it's shared among the steps is unknown."], "members": [{"member": "CsCl-type RuSi(110)", "rev-vdW-DF2": 0.59, "r²SCAN+rVV10": 0.45, "optB88-vdW": 0.57, "RPBE": 0.48}, {"member": "Ru(0001)", "rev-vdW-DF2": 0.13, "r²SCAN+rVV10": 0.19, "optB88-vdW": 0.15, "RPBE": 0.21}, {"member": "Ru(10-11)", "rev-vdW-DF2": 0.15, "r²SCAN+rVV10": 0.25, "optB88-vdW": 0.08, "RPBE": -0.09}, {"member": "Ru(10-15)", "rev-vdW-DF2": 0.24, "r²SCAN+rVV10": 0.32, "optB88-vdW": 0.28, "RPBE": 0.45}, {"member": "RuAl(100)", "rev-vdW-DF2": -0.15, "r²SCAN+rVV10": 0.0, "optB88-vdW": -0.16, "RPBE": -0.18}, {"member": "RuAl(110)", "rev-vdW-DF2": 0.48, "r²SCAN+rVV10": 0.59, "optB88-vdW": 0.5, "RPBE": 1.16}], "agreement": {"margin": 0.05, "all methods but RPBE": {"on_each_member's_sign": {"agree": 5, "disagree": 0, "too_close_to_tell": 1}, "on_each_pair's_order": {"agree": 13, "disagree": 2}}, "all methods": {"on_each_member's_sign": {"agree": 4, "disagree": 1, "too_close_to_tell": 1}, "on_each_pair's_order": {"agree": 12, "disagree": 2, "too_close_to_tell": 1}}, "r²SCAN+rVV10 against rev-vdW-DF2": {"on_each_member's_sign": {"agree": 5, "disagree": 0, "too_close_to_tell": 1}, "on_each_pair's_order": {"agree": 13, "disagree": 1, "too_close_to_tell": 1}, "mean_difference": 0.06, "mean_absolute_difference_as_percent_of_the_mean_size": 36.8, "mean_absolute_difference_in_changes_between_members_as_percent_of_their_mean_size": 33.5}, "optB88-vdW against rev-vdW-DF2": {"on_each_member's_sign": {"agree": 6, "disagree": 0}, "on_each_pair's_order": {"agree": 14, "disagree": 0, "too_close_to_tell": 1}, "mean_difference": -0.00333, "mean_absolute_difference_as_percent_of_the_mean_size": 10.3, "mean_absolute_difference_in_changes_between_members_as_percent_of_their_mean_size": 14.5}, "RPBE against rev-vdW-DF2": {"on_each_member's_sign": {"agree": 5, "disagree": 1}, "on_each_pair's_order": {"agree": 12, "disagree": 1, "too_close_to_tell": 2}, "mean_difference": 0.0983, "mean_absolute_difference_as_percent_of_the_mean_size": 77.6, "mean_absolute_difference_in_changes_between_members_as_percent_of_their_mean_size": 117.1}}}, {"quantity": "the barrier, as the rise from the reactants to the highest of them, the top and the products, in eV", "methods_and_checks": ["Plane-wave PAW DFT. rev-vdW-DF2 made the structures and vibrations, from starts that learned potentials proposed, and r²SCAN+rVV10, optB88-vdW and RPBE are single points on those structures. optB88-vdW is close kin to rev-vdW-DF2, so their agreement shows little, and RPBE has no dispersion, so it binds large fragments too weakly. A star marks what is adsorbed. Each fragment is alone in its cell on a clean face, where a film that grows is crowded and rough. Energies are electronic, with no zero-point energy unless they say so. Against 15 barriers of small molecules on Ru, Rh, Ir and NiAl, derived from measurements (three are those of functionals that match molecular beams, one of them RPBE), the mean absolute error was 0.41 eV (46% of the mean size) in rev-vdW-DF2, 0.50 (55%) in r²SCAN+rVV10, 0.35 (39%) in optB88-vdW and 0.16 (18%) in RPBE. On average rev-vdW-DF2 put the 7 from the gas 0.56 eV (77%) too low, the 5 splittings on the surface 0.29 eV (31%) too low and the 3 recombinations 0.28 eV (22%) too high. In rev-vdW-DF2, 29 differences between them of over 0.2 eV (0.87 on average) were 58% off, and 86% had the right sign. So rev-vdW-DF2 missed our pass mark (0.2 eV and 25%, with differences under 50% off and 85% right in sign). RPBE met it. Trends between faces are barely tested. No measured case had a halogen, a precursor or a large ligand, or was on Mo or a silicide. In all 26 whole reactions that were checked against tabulated enthalpies (of metal halides, carbonyls and RuO₄), all four methods put the way from the gaseous precursor to the film too far uphill, by a mean 1.6 to 1.9 eV a molecule (47% to 57% of the mean size). Their spread doesn't show this error, and how it's shared among the steps is unknown."], "members": [{"member": "CsCl-type RuSi(110)", "note": "On the lowest proposed path DFT couldn't converge this step's saddle, so the barrier is only an estimate, which may be too high or too low.", "rev-vdW-DF2": 1.15, "r²SCAN+rVV10": 1.22, "optB88-vdW": 1.19, "RPBE": 1.47}, {"member": "Ru(0001)", "rev-vdW-DF2": 1.26, "r²SCAN+rVV10": 1.44, "optB88-vdW": 1.2, "RPBE": 1.2}, {"member": "Ru(10-11)", "rev-vdW-DF2": 1.63, "r²SCAN+rVV10": 1.75, "optB88-vdW": 1.62, "RPBE": 1.63}, {"member": "Ru(10-15)", "r²SCAN+rVV10": 1.75, "optB88-vdW": 1.7, "RPBE": 2.15}, {"member": "RuAl(100)", "rev-vdW-DF2": 1.28, "r²SCAN+rVV10": 1.35, "optB88-vdW": 1.37, "RPBE": 1.43}, {"member": "RuAl(110)", "rev-vdW-DF2": 1.81, "r²SCAN+rVV10": 1.98, "optB88-vdW": 1.89, "RPBE": 2.42}]}]}